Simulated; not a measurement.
{"formula": "Ca2AgAl6", "space_group": "C2/m", "property": "optical response and colour of a metal", "method": {"name": "r²SCAN", "program": "dft", "known_error": "In our tests on 21 metals, its reflectance near 633 nm missed the measured one by 4 percentage points in the median, but by 19 to 28 in copper, TiN and AuAl₂, and in an earlier test by 38 in VN."}, "notes": ["The spectrum is that of independent particles, without local fields or spin–orbit coupling. The free electrons' damping isn't calculated, but taken as 0.1 eV. The transitions between bands are smeared by 0.1 eV, and their lifetimes, which would smooth peaks and dips, are left out.", "A reflectance is a flat surface's at normal incidence, and the colour is that of its mirror reflection in daylight. They and ε are means over polarisations. The film is free-standing and has that mean ε, and the sunlight is AM1.5G. The sphere is far smaller than the wavelength, and a value for a range is a mean over photon energy. The dip is the lowest clear local minimum from 390 to 750 nm, and its place is only rough.", "The lowest plasmon is taken as the first energy at which ε₁ rises through zero with an ε₂ under 2, or under 5 if that zero is sharp. The strongest peak of energy loss can lie far higher. Over 8 eV ε₁ often grazes zero, so the plasmon can be many eV wide, and another zero could have counted. Its energy hasn't been tested against measurement."], "values": {"unscreened_plasma_energy_of_free_electrons_eV": 4.73, "least_unscreened_plasma_energy_over_polarisations_eV": 4.33, "polarisation_of_plasmon_and_onset": "in the direction in which the crystal conducts best", "lowest_plasmon_eV": 13.35, "interband_onset_eV": null, "reflectance_percent": {"450 nm": 65, "550 nm": 65, "633 nm": 65, "650 nm": 65}, "permittivity_at_633_nm": {"ε1": -9.3, "ε2": 28}, "dip_in_reflectance": {"wavelength_nm": 740, "reflectance_percent": 63}, "interband_ε2": {"0.5 eV": 63, "0.75 eV": 49, "1 eV": 41, "1.25 eV": 37, "1.5 eV": 33, "2 eV": 27, "3 eV": 15, "5 eV": 3.9}, "plasmonic_quality_−ε1/ε2_at_633_nm": 0.33, "colour_CIELAB": {"L*": 85, "a*": 0, "b*": 0, "C*": 0}, "sunlight_absorbed_by_an_opaque_piece_percent": 33, "daylight_through_a_10_nm_film_percent": 17, "width_of_hyperbolic_range_eV": 0.0, "absorption_of_a_small_sphere_in_water_um2_per_um3": {"400 to 700 nm": 11, "700 to 1350 nm": 4.1}, "mean_interband_ε2_from_800_to_2500_nm": 43}, "structure": {"cell": {"a": 10.024, "b": 5.884, "c": 6.357, "beta": 103.92}, "sites": [["Ca", "4i", 0.3509, 0, 0.1334], ["Ag", "2a", 0, 0, 0], ["Al", "4i", 0.1188, 0, 0.6761], ["Al", "8j", 0.1338, 0.2687, 0.3421]], "relaxed_in": "r²SCAN", "starting_structure": "a calculated one from the Alexandria database"}, "ground_state": {"method": "r²SCAN", "program": "dft", "energy_above_hull_meV_per_atom": 60, "magnetic_order": "none"}, "notes_on_the_results": {"notes": ["The free electrons' plasma energy is 4.73 eV (5.2 nearly perpendicular to the bc plane, 4.6 along b and 4.3 at 3° from c). The plasmon is given for light polarised in the direction in which the crystal conducts best. With the transitions between bands, the lowest plasmon lies at 13.35 eV, where that polarisation's ε₁ rises through zero and ε₂, with the free electrons' part, is 0.32.", "For light polarised in the direction in which the crystal conducts best, the ε₂ of the transitions between bands is already over 1 at 0.3 eV, the lowest energy that is looked at, so no onset is given. A clear window, in which it stays under 1 just above the plasmon, is looked for only where the plasmon lies under 5 eV.", "At 633 nm, by axis, ε is −20 + 30i at 11° from a, −11 + 30i along b and 2.9 + 24i at 25° from c. Depending on the polarisation, the reflectance runs from 55 to 73%, a contrast of 18 points.", "The absorption of a small sphere of it in water has no strong, clear peak between 0.5 and 5 eV, but rises to 113 μm² per μm³ by 5 eV. The sphere's plasmon needs ε₁ near −3.5 and a small ε₂.", "From 1.11 eV to 2.38 eV, ε₁ is negative for one polarisation and positive for another. But to count as hyperbolic it has to be larger in size than ε₂ in both, and no such range is 0.05 eV wide. Within that stretch it comes nearest at 1.28 eV, where ε is −8.3 + 33i along b and 3.7 + 30i at 39° from c."]}, "run_times": {"this_property": ["r²SCAN single point with independent-particle optics (9 atoms, 360 k-points, 180-point k-mesh for the optics, 94 bands, k·p interpolation between the k-points): 81 s on 4 vCPUs (AMD EPYC)."]}}